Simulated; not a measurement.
{"formula": "Sr2LaPtO6", "space_group": "Fm-3m", "property": "orbital make-up of the electronic states", "method": {"name": "r²SCAN, with Löwdin's projections of the states", "program": "our DFT code", "known_error": "In our tests on 61 crystals, our DFT code and VASP agreed within 0.05 eV on a centre and 1 point on a share nine times in ten, but another choice of orbitals often changes a share by 10 to 60% of itself, and typically moves a centre by 0.1 eV, or by 0.3 for an early metal's d and 0.7 for a metal's p."}, "notes": ["Our DFT code projects the states on free atoms' orbitals, made orthogonal by Löwdin's method, and our own script averages over energy, so counts and shares are approximate.", "A shell's centre is the mean energy of the middle 80% of its filled states, over all its element's atoms, and its marks are the means around their 10% and 90% points. Its count includes its share of the bonds, so a formally empty shell has one too.", "What a shell has below the lowest energy that is counted, as in the 2s bands of N, O and F, is left out, so its count can be short.", "Energies are from the Fermi level, and states are counted down to −12 eV. A shell may have gaps between its marks, so its centre is a mean and needn't be a level. Weight in a distant band can pull a mark far out, and the centre too.", "Densities of states are of both spins, and are converged to about 5%, except beside narrow peaks and in dips. Those at the Fermi level are averaged over about 0.1 eV, so beside a steep edge they take in its tail.", "The rest of the states lies in shells that aren't named, such as most elements' outer s, or in no orbital, as between the atoms. Most metals' empty p shells aren't projected on, so their neighbours' counts and shares take in part of that weight.", "The empty d shell of Sr is projected on for the shares, and not for the counts.", "The d shells of Sr and La are wide enough to take in part of the neighbours' states, so their weight in the filled states and at the Fermi level can be too high.", "The f shell of La is empty in the free atom, so its count is mixed in from other states, and its weight in the filled states and at the Fermi level depends much on the projection.", "These states are calculated without spin–orbit coupling, which would split Pt 5d.", "The remaining notes are on the crystal's structure and ground state.", "Without a U, r²SCAN can turn an insulating oxide or halide with moments into a metal.", "The magnetic orders were compared without spin–orbit coupling, which is strong on Pt, and can change which is lowest.", "r²SCAN can give a metal moments that are too large, or that the real one lacks, and can choose the wrong order."], "caution": "The crystal's structure or ground state is in some doubt; see the notes after the results.", "values": {"filled_shells": {"La 5d": {"electrons_per_atom": 1.5, "centre_eV": -3.09, "lower_mark_eV": -6.0, "upper_mark_eV": -1.1}, "La 4f": {"electrons_per_atom": 0.3, "centre_eV": -2.06, "lower_mark_eV": -4.5, "upper_mark_eV": -0.6}, "Pt 5d": {"electrons_per_atom": 7.2, "centre_eV": -4.39, "lower_mark_eV": -6.1, "upper_mark_eV": -0.3}, "O 2p": {"electrons_per_atom": 4.9, "centre_eV": -2.56, "lower_mark_eV": -5.6, "upper_mark_eV": -0.9}}, "states_at_the_fermi_level_per_eV_per_atom": 0.4, "mean_states_per_eV_per_atom_in_ranges_from_the_fermi_level": {"−1.5 to 0 eV": 0.67, "−0.3 to 0 eV": 0.6, "0 to 0.3 eV": 0.3, "0 to 1.5 eV": 0.067}, "shares_at_the_fermi_level_percent": {"O 2p": 51, "Pt 5d": 41, "Sr 4d": 4, "La 4f": 1, "La 5d": 1, "the rest": 3}, "states_at_the_fermi_level_per_eV_per_atom_of_its_element": {"Sr 4d": 0.077, "La 5d": 0.03, "La 4f": 0.043, "Pt 5d": 1.62, "O 2p": 0.34}}, "structure": {"cell": {"a": 8.486}, "sites": [["Sr", "8c", 0.25, 0.25, 0.25], ["La", "4a", 0, 0, 0], ["Pt", "4b", 0.5, 0.5, 0.5], ["O", "24e", 0.2699, 0, 0]], "relaxed_in": "r²SCAN", "starting_structure": "a calculated one from the Alexandria database"}, "ground_state": {"method": "r²SCAN", "program": "our DFT code", "energy_above_hull_meV_per_atom": 118, "magnetic_order": "ferromagnetic"}, "notes_on_the_results": {"notes": ["Within 1.5 eV of the Fermi level the density of states, per eV and atom and averaged over about 0.1 eV, is highest (1.04) at −1.25 eV. It stays above half of that from −2.83 to −0.88 eV, which reaches beyond those 1.5 eV. Within 1.5 eV of the Fermi level it is lowest (0.000) at the upper end of that range.", "The remaining notes are on the crystal's structure and ground state.", "The Pt ions lie on a symmetry axis and, by a rough count from the net moment, may have their d level partly filled. Uniform strains that split it led to no clearly lower state, but no run started from a Jahn–Teller distortion that alternates from ion to ion. So r²SCAN could have missed a gap that needs such a distortion, or an order of the orbitals or charges.", "Spin–orbit coupling takes the ground state's largest spin moment from 0.37 to 0.08 μB."]}, "run_times": {"this_property": ["Our DFT code, r²SCAN single point with density of states, 2 runs (10 atoms, 7×7×7 k-mesh, 14×14×14 k-mesh for the density of states, spin-polarised): 18 s each on 16 vCPUs (Intel Xeon).", "Of these, the runs added for the analysis of the shells (methods run: r²SCAN) used 4.8 vCPU-minutes.", "Of these, the runs added for the analysis of the Fermi level (methods run: r²SCAN) used 4.8 vCPU-minutes.", "A calculation may also rest on runs that weren't added for it."]}}